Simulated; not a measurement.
{"formula": "Y2V3Ge4", "space_group": "P2_1/c", "property": "orbital make-up of the electronic states", "method": {"name": "r²SCAN, with Löwdin's projections of the states", "program": "our DFT code", "known_error": "In our tests on 61 crystals, our DFT code and VASP agreed within 0.05 eV on a centre and 1 point on a share nine times in ten, but another choice of orbitals often changes a share by 10 to 60% of itself, and typically moves a centre by 0.1 eV, or by 0.3 for an early metal's d and 0.7 for a metal's p."}, "notes": ["Our DFT code projects the states on free atoms' orbitals, made orthogonal by Löwdin's method, and our own script averages over energy, so counts and shares are approximate.", "A shell's centre is the mean energy of the middle 80% of its filled states, over all its element's atoms, and its marks are the means around their 10% and 90% points. Its count includes its share of the bonds, so a formally empty shell has one too.", "Energies are from the Fermi level, and states are counted down to −17 eV. A shell may have gaps between its marks, so its centre is a mean and needn't be a level. Weight in a distant band can pull a mark far out, and the centre too.", "Densities of states are of both spins, and are converged to about 5%, except beside narrow peaks and in dips. Those at the Fermi level are averaged over about 0.1 eV, so beside a steep edge they take in its tail.", "The rest of the states lies in shells that aren't named, such as most elements' outer s, or in no orbital, as between the atoms. Most metals' empty p shells aren't projected on, so their neighbours' counts and shares take in part of that weight.", "The d shell of Y is wide enough to take in part of the neighbours' states, so its weight in the filled states and at the Fermi level can be too high.", "The remaining notes are on the crystal's structure and ground state.", "r²SCAN can give a metal moments that are too large, or that the real one lacks, and can choose the wrong order.", "r²SCAN's large moments on V made several metals' volumes over 5% too large in our tests."], "values": {"filled_shells": {"Y 4d": {"electrons_per_atom": 2.3, "centre_eV": -2.7, "lower_mark_eV": -8.1, "upper_mark_eV": -0.6}, "V 3d": {"electrons_per_atom": 3.9, "centre_eV": -1.59, "lower_mark_eV": -4.0, "upper_mark_eV": -0.4}, "Ge 4s": {"electrons_per_atom": 1.3, "centre_eV": -9.02, "lower_mark_eV": -10.6, "upper_mark_eV": -6.2}, "Ge 4p": {"electrons_per_atom": 3.1, "centre_eV": -2.99, "lower_mark_eV": -5.6, "upper_mark_eV": -1.3}}, "states_at_the_fermi_level_per_eV_per_atom": 0.38, "mean_states_per_eV_per_atom_in_ranges_from_the_fermi_level": {"−1.5 to 0 eV": 0.71, "−0.3 to 0 eV": 0.42, "0 to 0.3 eV": 0.38, "0 to 1.5 eV": 0.66}, "shares_at_the_fermi_level_percent": {"V 3d": 62, "Y 4d": 20, "Ge 4p": 13, "Ge 4s": 1, "the rest": 4}, "states_at_the_fermi_level_per_eV_per_atom_of_its_element": {"Y 4d": 0.35, "V 3d": 0.7, "Ge 4s": 0.006, "Ge 4p": 0.11}}, "structure": {"cell": {"a": 7.004, "b": 7.026, "c": 6.864, "beta": 109.58}, "sites": [["Y", "4e", 0.3113, 0.1724, 0.4421], ["V", "2a", 0, 0, 0], ["V", "4e", 0.2434, 0.6655, 0.25], ["Ge", "4e", 0.0042, 0.6348, 0.8676], ["Ge", "4e", 0.4103, 0.547, 0.638]], "relaxed_in": "r²SCAN", "starting_structure": "a calculated one from the Alexandria database"}, "ground_state": {"method": "r²SCAN", "program": "our DFT code", "energy_above_hull_meV_per_atom": 0, "magnetic_order": "antiferromagnetic"}, "notes_on_the_results": {"notes": ["Within 1.5 eV of the Fermi level the density of states, per eV and atom and averaged over about 0.1 eV, is highest (0.98) at +1.30 eV. Within 1.5 eV of the Fermi level it is lowest (0.37) at +0.05 eV."]}, "run_times": {"this_property": ["Our DFT code, r²SCAN single point with density of states (36 atoms, 90 k-points, 500-point k-mesh for the density of states, spin-polarised): 5.9 min on 16 vCPUs (AMD EPYC)."]}}